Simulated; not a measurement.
{"property": "migration barrier of a dopant or an impurity", "host": "TiN", "host_structure": "rock-salt", "guest": "Al", "defect": "Al on a site of Ti, paired with a vacancy of Ti", "definition": "The highest point of the lowest path that was found on which the guest can travel without end in at least one direction, counted from the defect's lowest form (a form is a relaxed local minimum). As for diffusion in equilibrium, the path needn't pass through that form, though a guest that starts there has to get out of it first. Only paths on which the vacancy stays within 4.3 Å of the guest's site count, so the path has any way that the vacancy needs round the guest as well as their exchange. At most one host atom may be on a site of another element, and it has to stay near the guest. It leaves out the energy to form the vacancy.", "method": "Plane-wave PAW DFT in our DFT code, on the host's r²SCAN lattice, with the supercell fixed and all atoms free. Forms were relaxed from many starts and joined by climbing-image elastic bands, in r²SCAN at 420 eV, in 128 sites with 2×2×2 k-points. In all it took 9 relaxations and 12 bands in r²SCAN. r²SCAN's barrier is from single points on the deciding structures, at 520 eV with 4×4×4 k-points. It has no spin polarisation. There is no zero-point, thermal, spin–orbit or added dispersion term.", "known_errors": "r²SCAN missed 10 measured activation energies of solutes in Cu and Al by 0.23 eV on average (at worst 0.56 too low). No other host was checked. The search can miss a lower form or path. A second one, with other random starts and twice the effort, moved 3 of 97 barriers by over 0.1 eV. VASP, on the same structures, came within 0.02 eV of 18 r²SCAN barriers of closed-shell defects in hosts with a gap, on average, and 0.11 at worst.", "doubts": ["Some of these results are doubtful; see the notes after them."], "migration_barrier_eV": {"r2SCAN": 3.8}, "r2SCAN_barrier_is_for_travel": "in all three dimensions", "highest_hop_in_which_the_guest_moves": {"top_over_the_lowest_form_eV": {"r2SCAN": 2.44}, "top_over_its_own_lower_end_in_r2SCAN_as_relaxed_eV": 2.22}, "directions": {"about": "These are r²SCAN's as relaxed, and those by extent count from form A. Directions and planes are in the conventional cell, and stand for their equivalents, which together may span more dimensions than one path does. All but the lowest had a lighter search, and so are upper bounds.", "r2SCAN_barriers_by_extent_of_travel_eV": {"in all three dimensions": 3.83}}, "path": {"about": "Structures and energies here are r²SCAN's as relaxed, before the final single points, and energies count from form A. A letter stands for all of a form's copies by symmetry, and a hop may be taken either way. Up to five of the lowest forms are listed, with those on the path. Other atoms than those named may lie well off their sites.", "forms": {"A": {"r2SCAN_energy_eV": 0.0, "is": "Al on a site of Ti, with a site of Ti empty 4.2 Å from its own. Nearest to the guest are 6 N at 1.97 to 2.06 Å."}, "B": {"r2SCAN_energy_eV": 0.23, "is": "Al on a site of Ti, with a site of Ti empty 3.0 Å from its own. Nearest to the guest are 6 N at 2.00 to 2.13 Å."}, "C": {"r2SCAN_energy_eV": 6.1, "is": "Al on a site of Ti, with a site of Ti empty 3.0 Å from its own. Nearest to the guest are 5 N at 2.01 to 2.09 Å."}}, "hops": [{"hop": 1, "between": ["B", "A"], "largest_moves": "Ti by 2.8 Å", "r2SCAN_energies_along_it_eV": [0.23, 0.65, 1.88, 3.31, 3.83, 2.94, 0.99, 0.0], "is_the_highest": true}, {"hop": 2, "between": ["B", "B"], "largest_moves": "Al by 2.8 Å", "r2SCAN_energies_along_it_eV": [0.23, 0.72, 2.0, 2.45, 2.17, 1.36, 0.56, 0.23]}], "a_sequence_of_hops_that_repeats": [1, 2, 1], "at_the_highest_saddle": "Nearest to the guest are 6 N at 1.88 to 2.14 Å."}, "r2SCAN_as_relaxed_by_sites_in_the_supercell_eV": {"128": 3.83}, "structures": {"about": "The cells are the host's r²SCAN ones. The atoms are those within 4.5 Å of the guest, in Å from it, as r²SCAN relaxed them. The saddle needn't lie beside the lowest form.", "space_group": "Fm-3m (225)", "conventional_cell_ang": [[4.233, 0.0, 0.0], [0.0, 4.233, 0.0], [0.0, 0.0, 4.233]], "supercell_ang": [[0.0, 8.465, 8.465], [8.465, 0.0, 8.465], [8.465, 8.465, 0.0]], "lowest_form": ["Al 0.00 0.00 0.00", "N 0.00 0.00 1.97", "N 0.00 0.00 -2.03", "N 0.00 2.06 0.01", "N -2.06 0.00 0.01", "N 0.00 -2.06 0.01", "N 2.06 0.00 0.01", "Ti -2.11 2.12 0.01", "Ti -2.11 -2.12 0.01", "Ti 2.12 -2.11 0.01", "Ti 0.00 2.12 -2.11", "Ti -2.12 0.00 -2.11", "Ti 0.00 -2.12 -2.11", "Ti 2.12 2.12 0.01", "Ti 2.12 0.00 -2.11", "Ti 0.00 2.06 2.18", "Ti -2.07 0.00 2.18", "Ti 2.07 0.00 2.18", "Ti 0.00 -2.07 2.18", "N -2.12 -2.12 -2.11", "N -2.12 2.12 -2.11", "N 2.12 2.12 -2.11", "N 2.12 -2.12 -2.11", "N -2.11 2.11 2.13", "N -2.11 -2.11 2.13", "N 2.11 -2.12 2.13", "N 2.12 2.11 2.13", "Ti 0.00 0.00 -4.24", "Ti 0.00 4.25 0.01", "Ti 4.25 0.00 0.01", "Ti -4.25 0.00 0.01", "Ti 0.00 -4.25 0.01"], "highest_saddle": ["Al 0.00 0.00 0.00", "N 1.87 -0.23 0.01", "N -2.01 -0.03 -0.01", "N -0.04 2.03 -0.01", "N 0.03 -0.04 2.06", "N 0.00 -0.05 -2.08", "N 0.01 -2.14 -0.01", "Ti 0.09 2.09 2.05", "Ti 0.06 2.10 -2.07", "Ti -2.11 2.09 -0.01", "Ti -2.08 -0.03 2.12", "Ti -2.07 -0.03 -2.14", "Ti -2.08 -2.14 0.00", "Ti 0.03 -2.16 2.11", "Ti 2.17 -0.03 2.11", "Ti 2.04 -0.15 -2.26", "Ti 0.01 -2.19 -2.13", "Ti 2.19 -2.19 0.00", "Ti 3.19 1.03 -0.43", "N -2.06 2.09 2.10", "N -2.06 2.09 -2.13", "N 2.24 2.01 -2.05", "N -2.07 -2.14 2.12", "N 2.18 2.07 2.10", "N -2.08 -2.14 -2.14", "N 2.16 -2.16 2.11", "N 2.15 -2.19 -2.14", "Ti 0.11 4.17 -0.01", "Ti -4.20 -0.02 -0.03", "Ti 0.04 -0.03 4.23", "Ti 0.02 -0.04 -4.28", "Ti 0.06 -4.28 0.00"]}, "notes_on_the_results": {"doubts": ["The lowest form has the vacancy as far from the guest as the definition allows, so they may repel, and be kept together only by the definition. r²SCAN's barrier counts from a separation of 4.2 Å, and leaves out any work to bring the vacancy there."]}, "warnings_in_any_run_including_those_set_aside": {"cutoff_below_recommended": "The cutoff of 420 eV is below the recommended 500 eV.", "neb_end_point": "The last end point has a residual force of 0.0558 eV/Å, so the barrier from this end point is underestimated."}, "run_times": ["a stretch of the search, which is many r²SCAN relaxations and elastic bands, in our DFT code, 3 runs (127 atoms): 572 to 4,098 s each on 16 vCPUs (AMD EPYC).", "r²SCAN single point, at the higher cutoff and on the finer mesh, in our DFT code, 5 runs (127 atoms): 340 to 408 s each on 16 vCPUs (AMD EPYC)."]}